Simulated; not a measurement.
{"formula": "TaVB4", "space_group": "Immm", "property": "relaxed structure and formation energy", "method": {"name": "r²SCAN", "program": "dft", "known_error": "On magnetic metals in our tests, it missed measured formation enthalpies by 0.08 eV per atom and volumes by 2% on average. Its competing phases and elements may have used any of our builds. Put on one zero, their energies agreed within 0.13 meV per atom in nine of ten, but about one magnetic run in fifty ended in another state."}, "notes": ["A learned potential took the relaxation's first steps, and DFT finished it. No distortion of lower symmetry was looked for, except any that an order of spins or orbitals brings, so the crystal may be unstable against one.", "The values with spin–orbit coupling rest on a further run, with no atom moved and the spins started along c. All the others leave it out.", "The hull is built from a list of measured and predicted phases of these elements, in the same method. Most of those were relaxed by a learned potential and then loosely by DFT, which in a few left the potential's cell as it was.", "In our tests the cohesive energies of 22 transition metals missed by 0.4 eV per atom on average, and a compound carries its elements' errors in proportion.", "The states at the Fermi level are averaged over about 0.1 eV.", "The formation energy is relative to bcc Ta, bcc V and α-rhombohedral B.", "r²SCAN can give a metal moments that are too large, or that the real one lacks, and can choose the wrong order."], "values": {"formation_energy_eV_per_atom": -0.721, "energy_above_hull_meV_per_atom": 42, "cohesive_energy_eV_per_atom": 6.95, "band_gap_eV": 0.0, "states_at_fermi_level_per_eV_per_atom": 0.25, "unenhanced_sommerfeld_coefficient_mJ_per_K2_per_mol_of_atoms": 0.6, "density_g_per_cm3": 8.89, "volume_Å3_per_atom": 8.57, "magnetic_order": "antiferromagnetic", "kind_of_order_is_decided_in_this_method": true, "net_moment_μB_per_formula_unit": 0.0, "formation_energy_with_spin_orbit_eV_per_atom": -0.718, "band_gap_with_spin_orbit_eV": 0.0, "states_at_fermi_level_with_spin_orbit_per_eV_per_atom": 0.25, "dimensions_of_bonding": 3, "is_polar": false, "nearest_neighbours_Å": {"B–B": 1.76, "Ta–B": 2.37, "V–B": 2.37}, "neighbours": {"Ta": "12 B (4 at 2.37 and 8 at 2.39 Å), 6 V (4 at 3.04 and 2 at 3.21 Å) and 2 Ta at 3.04 Å", "V": "12 B (8 at 2.37 and 4 at 2.39 Å), 6 Ta (4 at 3.04 and 2 at 3.21 Å) and 2 V at 3.04 Å", "B": "3 B at 1.76 Å, 3 Ta (1 at 2.37 and 2 at 2.39 Å) and 3 V (2 at 2.37 and 1 at 2.39 Å)"}, "lowest_mixture_of_other_formulas": [{"formula": "Ta5B12", "space_group": "R-3m", "share_of_atoms": 0.567, "formation_energy_eV_per_atom": -0.711, "structure_is_from": "our own calculations"}, {"formula": "V2B3", "space_group": "Cmcm", "share_of_atoms": 0.333, "formation_energy_eV_per_atom": -0.848, "structure_is_from": "the Materials Project"}, {"formula": "VB2", "space_group": "P6/mmm", "share_of_atoms": 0.1, "formation_energy_eV_per_atom": -0.774, "structure_is_from": "the Materials Project"}], "energy_above_that_mixture_meV_per_atom": 42}, "structure": {"cell": {"a": 3.041, "b": 5.266, "c": 6.42}, "sites": [["Ta", "2a", 0, 0, 0], ["V", "2c", 0.5, 0.5, 0], ["B", "8l", 0, 0.3333, 0.2473]], "relaxed_in": "r²SCAN", "before_relaxation": {"source": "a calculated one from the Open Quantum Materials Database", "space_group": "Immm", "cell": {"a": 3.051, "b": 5.277, "c": 6.414}, "sites": [["Ta", "2a", 0, 0, 0], ["V", "2c", 0.5, 0.5, 0], ["B", "8l", 0, 0.3331, 0.2474]]}}, "notes_on_the_results": {"notes": ["Another structure of this formula, one from the Materials Project in space group P6/mmm, lies 6 meV per atom below the crystal. That structure has a formation energy of −0.727 eV per atom and 8.4 Å³ per atom, and is listed with 6 atoms in its primitive cell. On its own mesh of k-points, that structure's gap is zero in r²SCAN.", "Its electrons could fill whole bands, but these overlap the next by at least 1.83 eV."]}, "run_times": {"relaxation_and_ground_state": ["The learned potential PET-OMat, first guess at the structure, which DFT may not use (6 atoms): 8 s on 4 vCPUs (Intel Xeon).", "r²SCAN single point, 9 runs: from 11 s (6 atoms, 192 k-points, spin-polarised) to 33 s (6 atoms, 1,728 k-points, spin-polarised) on 4 vCPUs (Intel Xeon), summing to 2.9 min.", "r²SCAN single point, 4 runs (spin-polarised): from 5 s (12 atoms, 360 k-points, light settings) to 32 s (24 atoms, 216 k-points, light settings) on 16 vCPUs, summing to 52 s.", "r²SCAN relaxation, 4 runs (spin-polarised, 5 steps): from 7 s (6 atoms, 720 k-points) to 36 s (12 atoms, 1,024 k-points) on 16 vCPUs, summing to 90 s.", "r²SCAN single point, 3 runs (spin-polarised, light settings): from 12 s (12 atoms, 384 k-points) to 44 s (24 atoms, 256 k-points) on 16 vCPUs, summing to 1.7 min.", "r²SCAN single point with band energies (12 atoms, 1,024 k-points, bands at 554 k-points, spin-polarised): 17 s on 16 vCPUs (AMD EPYC).", "r²SCAN single point with density of states (12 atoms, 175 k-points, 1,400-point k-mesh for the density of states, spin-polarised): 10 s on 16 vCPUs (AMD EPYC).", "r²SCAN+SOC single point with density of states (12 atoms, 175 k-points, 1,400-point k-mesh for the density of states): 26 s on 16 vCPUs (AMD EPYC).", "Together these used 91 vCPU-minutes."]}}